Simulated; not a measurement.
{"material": "amorphous Al₅₅B₂₅Si₂₀ oxide", "family": "silicate glasses and oxynitrides", "design": {"base": "Al", "second": "B", "second_percent": 25, "third": "Si", "third_percent": 20, "fourth": null, "fourth_percent": 0, "nitrogen": 0}, "nominal_atomic_percent": {"Al": 21.15, "B": 9.62, "O": 61.54, "Si": 7.69}, "method": "One cell of this glass, which learned potentials quenched from the melt and DFT then relaxed. One cell's values scatter about the glass's. Springs kept the hot anions from pairing. So fast a quench leaves more disorder than a real glass has, and the composition may really crystallise or unmix. VASP then calculated the cells in r²SCAN+rVV10 at one k-point, without spin. A cell counts as relaxed if no force is over 0.15 eV/Å. A learned potential proposes how the ions follow a strain or a field, and directions in which it slides are pinned. That can leave one cell's modulus a fifth too high. The moduli are Voigt's averages, an upper bound. Neighbours are counted within 1.32 times the cation's usual distance to its three nearest anions, and their means are over the cations. The mean bond length averages each kind of bond's median. The formation energy is from the elements' crystals and molecules, whose runs had their own cutoff and k-meshes, with no correction. The electrons' responses are plain r²SCAN's. The spectrum is of independent electrons on a finer mesh, with the empty bands raised by HSE06's shift. Tauc's line is fitted where α is 30,000 to 200,000 per cm, and no gap is given where it ends well below the cells' lowest transitions. The index is at 633 nm, from ε∞ in a finite field, with that spectrum's dispersion.", "check_against_measurements": {"summary": "Against measurements on dense films and bulk glasses of oxides and oxynitrides, this method's mean error, and its root-mean-square error in a change, were: density 1% low and 5% (45 cases); Young's modulus 18% low and 21% (29 cases); index 1% high and 3% (34 cases); dielectric constant κ 3% low and 37% (76 cases); Tauc gap 13% low and 23% (31 cases, and 1 with no value). Over amorphous materials of all sorts, they were 1% high and 2% for 50 bond lengths, and 1% high and 13% for 53 coordination numbers. No formation energy or thermal conductivity was compared.", "properties": {"density": {"bar": "met", "least_change_taken_as_resolved": "12%"}, "Young's modulus": {"bar": "missed, with an error in a change of 21% (23% among films), against a bar of 11% and 64% for predicting no change", "least_change_taken_as_resolved": "26%"}, "refractive index": {"bar": "missed, with an error in a change of 4.1% among films, against a bar of 3.5% and 19% for predicting no change", "least_change_taken_as_resolved": "7%"}, "dielectric constant κ": {"bar": "missed, with an error in a change of 37% (45% among films), against a bar of 15% and 90% for predicting no change", "least_change_taken_as_resolved": "57%"}, "Tauc gap": {"bar": "missed, with an error in a change of 23%, against a bar of 9% and 39% for predicting no change", "least_change_taken_as_resolved": "26%"}, "mean bond length": {"bar": "missed, with an error in a change of 2.7% among films, against a bar of 2% and 22% for predicting no change", "least_change_taken_as_resolved": "4%"}, "mean coordination number": {"bar": "missed, with an error in a change of 13% (15% among films), against a bar of 10% and 69% for predicting no change", "least_change_taken_as_resolved": "17%"}}}, "atoms_in_the_cell": {"Al": 22, "B": 10, "O": 64, "Si": 8}, "density_g_per_cm3": 2.498, "youngs_modulus_gpa": 78.094, "mean_coordination": 4.025, "mean_bond_length_angstrom": 1.681, "formation_energy_ev_per_atom": -2.944, "static_dielectric_constant": 5.436, "refractive_index": 1.553, "tauc_gap_ev": 6.386, "bulk_modulus_gpa": 55.312, "shear_modulus_gpa": 30.875, "electronic_dielectric_constant": 2.381, "hse06_gap_between_levels_at_gamma_ev": 5.596, "failures": [], "structure_from_the_learned_potential": {"cubic_cell_side_angstrom": 10.919, "positions_angstrom": {"Al": [[9.772, 5.512, 2.923], [3.131, 1.302, 0.55], [3.638, 7.979, 7.5], [7.502, 7.295, 2.063], [5.357, 9.01, 3.322], [3.974, 10.716, 9.06], [3.906, 2.884, 8.616], [0.375, 0.447, 2.23], [2.696, 8.22, 10.556], [6.203, 6.38, 6.344], [0.57, 10.376, 10.627], [2.847, 2.287, 5.501], [3.378, 4.478, 1.335], [7.124, 3.965, 8.436], [3.946, 6.039, 4.254], [0.494, 4.529, 10.636], [4.572, 10.768, 5.941], [10.611, 2.714, 4.17], [1.409, 4.712, 4.667], [6.336, 1.483, 7.44], [1.227, 9.32, 8.087], [5.644, 1.307, 3.997]], "B": [[1.793, 6.761, 6.381], [3.703, 5.683, 9.808], [10.25, 0.093, 8.175], [5.56, 6.318, 0.321], [10.75, 4.444, 8.051], [7.634, 7.268, 4.367], [7.618, 1.2, 1.995], [3.991, 3.73, 3.86], [3.342, 8.344, 4.986], [4.589, 10.001, 0.918]], "O": [[8.577, 8.333, 1.29], [5.147, 10.518, 4.146], [4.317, 5.594, 0.261], [5.269, 7.307, 7.599], [8.346, 1.869, 1.031], [1.154, 8.859, 9.975], [5.825, 1.286, 5.747], [9.871, 1.18, 7.549], [1.039, 5.754, 6.027], [1.349, 2.823, 4.749], [4.318, 4.586, 2.844], [3.221, 6.913, 9.454], [6.979, 8.78, 8.418], [3.512, 1.383, 9.712], [8.369, 6.473, 3.453], [0.821, 10.097, 6.522], [2.165, 8.951, 4.555], [1.697, 7.663, 7.402], [4.177, 2.397, 4.03], [3.651, 4.528, 9.197], [6.888, 8.149, 3.546], [6.301, 6.275, 1.408], [1.741, 5.2, 0.948], [7.825, 10.746, 2.074], [10.179, 5.747, 10.765], [3.242, 4.325, 4.872], [3.081, 6.949, 5.756], [1.583, 0.394, 0.863], [0.73, 0.049, 3.869], [10.693, 3.009, 0.21], [4.397, 0.353, 1.307], [10.251, 10.387, 1.033], [10.694, 4.496, 3.991], [2.324, 7.714, 1.27], [5.701, 2.862, 8.453], [9.353, 2.145, 5.168], [7.419, 0.443, 8.26], [8.178, 6.989, 9.526], [3.032, 2.876, 1.086], [3.216, 2.586, 7.109], [4.929, 0.201, 7.685], [2.872, 0.466, 5.432], [4.168, 7.847, 3.902], [3.962, 9.619, 10.601], [9.756, 5.384, 8.196], [3.007, 9.457, 8.354], [5.458, 5.685, 5.014], [9.065, 4.24, 1.99], [9.52, 9.832, 8.265], [10.453, 1.994, 2.531], [7.597, 7.223, 5.672], [6.834, 5.635, 7.845], [10.538, 3.56, 7.008], [8.028, 4.355, 9.855], [0.499, 0.055, 8.961], [10.879, 6.716, 2.336], [5.747, 6.994, 10.096], [4.06, 9.044, 6.031], [8.11, 10.162, 10.415], [2.205, 5.956, 3.382], [6.783, 1.81, 2.84], [5.269, 9.065, 1.593], [7.86, 2.871, 7.224], [0.845, 4.303, 8.94]], "Si": [[9.039, 5.636, 9.649], [7.962, 9.991, 8.804], [9.569, 2.888, 1.329], [6.702, 7.186, 8.78], [8.639, 9.873, 0.967], [9.376, 2.472, 6.734], [1.493, 6.544, 1.996], [1.568, 10.351, 5.121]]}}, "structure_relaxed_by_dft": {"cubic_cell_side_angstrom": 10.903, "positions_angstrom": {"Al": [[9.758, 5.496, 2.906], [3.123, 1.306, 0.561], [3.617, 7.959, 7.505], [7.498, 7.271, 2.065], [5.343, 8.983, 3.312], [3.936, 10.704, 9.042], [3.896, 2.874, 8.617], [0.371, 0.448, 2.231], [2.688, 8.213, 10.54], [6.176, 6.345, 6.367], [0.57, 10.355, 10.625], [2.852, 2.289, 5.492], [3.386, 4.48, 1.342], [7.114, 3.945, 8.439], [3.923, 6.023, 4.276], [0.518, 4.523, 10.607], [4.573, 10.747, 5.936], [10.592, 2.695, 4.16], [1.399, 4.691, 4.648], [6.316, 1.476, 7.434], [1.191, 9.287, 8.087], [5.651, 1.295, 3.991]], "B": [[1.762, 6.736, 6.385], [3.681, 5.675, 9.792], [10.255, 0.123, 8.139], [5.543, 6.336, 0.325], [10.745, 4.53, 8.009], [7.612, 7.231, 4.374], [7.593, 1.202, 1.948], [4.004, 3.723, 3.856], [3.338, 8.324, 4.995], [4.576, 9.984, 0.915]], "O": [[8.576, 8.311, 1.303], [5.139, 10.493, 4.136], [4.306, 5.595, 0.258], [5.247, 7.288, 7.609], [8.338, 1.871, 0.99], [1.129, 8.827, 9.972], [5.831, 1.273, 5.739], [9.891, 1.255, 7.589], [1.029, 5.717, 6.021], [1.34, 2.801, 4.75], [4.325, 4.592, 2.847], [3.2, 6.905, 9.431], [7.015, 8.74, 8.355], [3.49, 1.388, 9.704], [8.361, 6.447, 3.458], [0.823, 10.094, 6.525], [2.162, 8.932, 4.556], [1.655, 7.646, 7.395], [4.189, 2.388, 4.034], [3.63, 4.513, 9.193], [6.864, 8.113, 3.546], [6.303, 6.252, 1.4], [1.748, 5.198, 0.943], [7.774, 10.725, 2.001], [10.194, 5.742, 10.756], [3.225, 4.301, 4.865], [3.065, 6.93, 5.768], [1.585, 0.391, 0.874], [0.728, 0.052, 3.866], [10.708, 3.007, 0.202], [4.396, 0.355, 1.305], [10.242, 10.368, 1.049], [10.677, 4.473, 3.966], [2.339, 7.707, 1.277], [5.691, 2.847, 8.472], [9.346, 2.125, 5.171], [7.416, 0.44, 8.235], [8.131, 6.969, 9.582], [3.032, 2.875, 1.12], [3.241, 2.581, 7.096], [4.916, 0.193, 7.684], [2.875, 0.467, 5.423], [4.165, 7.813, 3.907], [3.937, 9.611, 10.579], [9.812, 5.537, 8.175], [2.976, 9.434, 8.348], [5.423, 5.635, 5.047], [9.043, 4.242, 1.959], [9.525, 9.835, 8.142], [10.421, 1.989, 2.52], [7.568, 7.176, 5.682], [6.811, 5.621, 7.876], [10.454, 3.644, 6.98], [8.11, 4.322, 9.794], [0.495, 0.045, 8.962], [10.863, 6.714, 2.346], [5.707, 7.055, 10.104], [4.059, 9.026, 6.037], [8.182, 10.108, 10.344], [2.198, 5.94, 3.384], [6.776, 1.806, 2.818], [5.251, 9.032, 1.582], [7.823, 2.867, 7.209], [0.851, 4.328, 8.902]], "Si": [[9.059, 5.659, 9.63], [7.982, 9.964, 8.736], [9.559, 2.889, 1.302], [6.679, 7.177, 8.789], [8.638, 9.843, 0.94], [9.349, 2.497, 6.729], [1.493, 6.538, 1.993], [1.569, 10.341, 5.118]]}}, "run_times": ["melt and quench on the learned potential PET-MAD-S 1.6 (with VASP's single points, to correct its pressure), 6 runs (99 to 104 atoms): 3,934 to 8,852 s each on 4 vCPUs (AMD EPYC, Intel Xeon).", "r²SCAN+rVV10 relaxation in VASP, 6 runs (99 to 104 atoms): 181 to 474 s each on 16 vCPUs (AMD EPYC, Intel Xeon).", "r²SCAN response to a field in VASP, 4 runs (99 to 104 atoms): 768 to 1,307 s each on 16 vCPUs (AMD EPYC).", "r²SCAN+rVV10 force constants in VASP, 4 runs (99 to 104 atoms): 564 to 629 s each on 16 vCPUs (AMD EPYC, Intel Xeon).", "r²SCAN+rVV10 elastic constants in VASP, 6 runs (99 to 104 atoms): 710 to 942 s each on 16 vCPUs (AMD EPYC, Intel Xeon).", "HSE06 levels in VASP, 4 runs (99 to 104 atoms): 94 to 126 s each on 16 vCPUs (AMD EPYC, Intel Xeon).", "r²SCAN optical spectrum in VASP, 4 runs (99 to 104 atoms): 550 to 749 s each on 16 vCPUs (AMD EPYC).", "r²SCAN response to a field in VASP (again, by damped steps, as the Born charges had missed their sum rule) (104 atoms): 1,020 s on 16 vCPUs (Intel Xeon)."]}